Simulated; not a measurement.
{"formula": "K2CeS3", "space_group": "C2/m", "property": "effective masses", "method": {"name": "r²SCAN+rVV10 without spin–orbit coupling or phonons, as the bare bands' conductivity masses, averaged over each edge's carriers at 300 K", "program": "The DFT code and BoltzTraP2 26.3.1"}, "notes": ["A carrier's mass is the harmonic mean over directions.", "The distance to the next band is the least at one k-point, among the states within 0.1 eV of the edge.", "A density-of-states mass gives the effective density of states at 300 K, and can lie under the conductivity mass where a band isn't parabolic.", "Values are capped at 50 mₑ. A heavier mass is only rough, and the interpolation's noise can make it far too light.", "Coordinates of k are in the reciprocal axes of the conventional cell.", "The remaining notes are on the crystal's structure and ground state.", "r²SCAN leaves the 4f electron of trivalent Ce at the Fermi level, which can make an insulator a metal. A partly filled 4f shell has several states in r²SCAN, and a calculation can end in one that is up to 0.1 eV per atom above the lowest.", "The gap in r²SCAN+rVV10 is typically 20 to 30% too narrow, by our tests."], "caution": "Some of these results are doubtful; see the notes after them.", "values": {"electron_mass_mₑ": "over 50", "electron_masses_by_direction_mₑ": {"along a": "over 50", "along b": "over 50", "normal to the ab plane": "over 50"}, "electron_density_of_states_mass_mₑ": 28, "effective_density_of_conduction_states_at_300_K_per_cm3": 3.7e+21, "conduction_bottom_at": "zone-boundary point k = (0, 0, 0.5)", "distance_to_the_next_conduction_band_eV": 0.0, "hole_mass_mₑ": 5.2, "hole_masses_by_direction_mₑ": {"at 6° from a": 3.6, "along b": 5.0, "at 6° from the normal to the ab plane": 10}, "hole_density_of_states_mass_mₑ": 9.5, "effective_density_of_valence_states_at_300_K_per_cm3": 7.3e+20, "valence_top_at": "Γ", "distance_to_the_next_valence_band_eV": 0.0}, "structure": {"cell": {"a": 7.294, "b": 12.611, "c": 7.623, "beta": 108.77}, "sites": [["K", "2a", 0, 0, 0], ["K", "2d", 0, 0.5, 0.5], ["K", "4g", 0, 0.3452, 0], ["Ce", "4h", 0, 0.1677, 0.5], ["S", "4i", 0.1991, 0, 0.7067], ["S", "8j", 0.2426, 0.1862, 0.29]], "relaxed_in": "r²SCAN+rVV10", "starting_structure": "a calculated one from the Alexandria database"}, "ground_state": {"method": "r²SCAN+rVV10", "program": "dft", "energy_above_hull_meV_per_atom": 0, "magnetic_order": "none"}, "notes_on_the_results": {"notes": ["The conduction band comes within 0.02 eV of its bottom at Γ too.", "Electrons, whose edge lies at the zone-boundary point k = (0, 0, 0.5): 95 mₑ along a, 100 along b and 3300 normal to the ab plane, with a harmonic mean of 140. Their band comes within 0.02 eV of that edge at Γ, where the gap counts as direct. Their density-of-states mass, with all bands and valleys, is 27.7 mₑ. At the edge's own wavevector, the next band lies 0.05 eV higher. Among the states within 0.1 eV of the edge, that vertical distance falls to zero.", "The conduction band may be cerium's 4f, which r²SCAN misplaces.", "The remaining notes are on the crystal's structure and ground state.", "Its Ce comes out tetravalent, with no moment, which is doubtful in a compound without N, O, F or Cl: in our tests Ce was trivalent in all 30 such compounds that had a gap and a measured structure, though most of their formulas ask for that. So the real crystal, if it exists, may have moments on Ce, and then a narrower gap or none, whatever the method's usual error."], "on_the_method": {"known_error": "We have no test on bands as narrow as its electrons' and holes', whose masses depend strongly on the functional, and whose real carriers often hop as small polarons."}}, "run_times": {"this_property": ["r²SCAN+rVV10 single point with band energies, 6 runs (12 atoms, 30 k-points): from 5 s (bands at 32 k-points) to 38 s (bands at 320 k-points) on 16 vCPUs, summing to 2.2 min.", "BoltzTraP2, band interpolation and Boltzmann transport (12 atoms, 20 bands, 602 irreducible k-points): 36 s on 4 vCPUs (Intel Xeon).", "Together these used 38 vCPU-minutes."]}}